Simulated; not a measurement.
{"formula": "Ni5Ga3", "space_group": "Cmmm", "property": "surface energy and work function", "of": {"face": "(0 1 0)", "termination": "half a plane of Ni, with Ga at 0.23 Å beneath it as cut"}, "method": {"name": "r²SCAN on a slab", "program": "dft", "known_error": "In our r²SCAN tests, work functions were 0.2 eV too low on average and up to 0.7 (37 faces of 16 crystals), and five elements' mean surface energies within 21% of measurement; compounds' are untested."}, "notes": ["The slab has no spin, so any moment that Ni would take up at the face is left out.", "The surface stress is rough: in our test on one face of a metal, it went from 0.8 to 1.9 N/m with the mesh and the thickness.", "The cut leaves half of one plane on each side, and a face that ends in a whole plane can have very different values.", "The cut breaks 40.4 Ni–Ga (2.50 to 2.58 Å), 24.3 Ni–Ni (2.50 to 2.63 Å) and 16.2 Ga–Ga (2.79 Å) bonds per nm², for the two new faces together.", "The slab is bare and stoichiometric. A learned potential (PET-OMat) chose its cut and starting positions, from which r²SCAN relaxed it. A reconstruction may have been missed, and no other thickness was tried."], "values": {"surface_energy_J_per_m2": 1.86, "work_function_eV": 4.27, "tensile_surface_stress_averaged_over_directions_N_per_m": 2.1, "outer_atoms_move_out_from_slab_middle_A": {"Ni": -0.29}}, "structure": {"cell": {"a": 6.686, "b": 7.436, "c": 3.699}, "sites": [["Ni", "2a", 0, 0, 0], ["Ni", "4e", 0.25, 0.25, 0], ["Ni", "4h", 0.2749, 0, 0.5], ["Ga", "2b", 0.5, 0, 0], ["Ga", "4j", 0, 0.219, 0.5]], "relaxed_in": "r²SCAN", "starting_structure": "a measured one from the Crystallography Open Database", "slab": {"atoms": 48, "thickness_A": 11.2, "surface_cell": {"a": 6.69, "b": 7.4, "gamma": 90.0}}}, "ground_state": {"method": "r²SCAN", "program": "dft", "energy_above_hull_meV_per_atom": 0, "magnetic_order": "none"}, "notes_on_the_results": {"notes": ["Another cut of this face gives 1.88 J/m², as the mean of its two sides."]}, "run_times": {"this_property": ["The learned potential PET-OMat, first guess at the structure, which DFT may not use (8 atoms): 10 s on 4 vCPUs (Intel Xeon).", "The learned potential PET-OMat, screening and relaxations of candidate slabs, 3 runs (at most 112 atoms): from 41 s (1 face) to 3.0 min (12 faces) on 16 vCPUs, summing to 4.6 min.", "r²SCAN relaxation in a fixed cell, 5 runs (cell with vacuum): from 36 s (24 atoms, 60 k-points, 5 steps) to 74 s (48 atoms, 40 k-points, 5 steps) on 16 vCPUs (AMD EPYC), summing to 4.0 min.", "r²SCAN single point, 7 runs: from 18 s (8 atoms, 2,310 k-points) to 82 s (48 atoms, 88 k-points, cell with vacuum) on 16 vCPUs (AMD EPYC), summing to 5.6 min.", "r²SCAN single point, 2 runs (8 atoms): 33 s (2,430 k-points) and 72 s (2,464 k-points) on 4 vCPUs (Intel Xeon 6975P-C).", "r²SCAN single point (16 atoms, 1,232 k-points): 49 s on 16 vCPUs (AMD EPYC).", "Together these used 4.2 vCPU-hours.", "These runs were for 5 cuts of its faces together."]}}